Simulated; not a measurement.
{"reaction": "TeMe(NHMe) → TeMe + NHMe", "what": "Loss of NHMe from methyl(methylamido)tellurium as a radical, in the gas", "ligands": {"Me": "methyl", "NHMe": "methylamido"}, "about": "Each species is calculated as one uncharged molecule in vacuum, in its lowest form found, whatever its form in a real solid, liquid or vapour. Molecules are chosen to fill series, and some have never been made.", "series": ["Loss of NHMe from MMe(NHMe) as a radical, in the gas", "Loss of X from TeMeX as a radical, in the gas", "Loss of NHMe from Te(NHMe)Z as a radical, in the gas"], "method": {"program": "The DFT code, in Gaussian basis sets, with all electrons and scalar relativity (X2C).", "structures": "Shapes, conformers and spins were searched with the learned potential OrbMol-v2. The lowest few of each spin were then relaxed in PBE0-D3(BJ), which also gave the harmonic vibrations. That used x2c-TZVPPall on C and H, and the energies' basis on other atoms.", "energies": "Single points on those structures, each with a search for lower electronic states, in x2c-TZVPPall (quadruple zeta from K on) with added diffuse functions, and with no counterpoise correction. Open shells are unrestricted, and so is a singlet where that lowers it. Each species has the spin that is lowest in ωB97M-V, which is the main method. ωB97M(2) is a double hybrid.", "CCSD(T)": "On restricted Hartree–Fock orbitals, in x2c-TZVPPall, plus MP2's change on going to x2c-QZVPPall with added diffuse functions. Hf to Hg instead have cc-pwCVTZ-PP and cc-pwCVQZ-PP, with core potentials. The valence is correlated, with any shells just under it, and the rest is frozen. It isn't extrapolated to a complete basis.", "thermal_terms": "An ideal gas at 1 bar, of rigid rotors with PBE0-D3(BJ)'s unscaled harmonic vibrations. The entropy of modes under about 100 cm⁻¹ is damped by Grimme's formula. Only one conformer counts, so entropies and free energies of floppy molecules are rough. All the methods share these terms, and the spin–orbit shift.", "charges_and_bond_orders": "Intrinsic charges and spin populations come from the DFT code's own form of intrinsic atomic orbitals, and bond orders are Wiberg–Mayer indices in similar orbitals.", "spin_orbit_coupling": "Its shift is that of self-consistent two-component PBE0, in a triple-zeta basis with spin–orbit core potentials on heavy atoms. A light degenerate radical has its first-order lowering instead, and a free F, Cl or Br atom has its hydride's shift plus that lowering (an atom's from the DFT code's built-in PBE atom)."}, "check_against_measurements": "This reaction counts as unchecked, as the check had too few cases like it. On 36 measured main-group bond enthalpies (nearly all to H, halogens or alkyls, and none of them to Ga or In), ωB97M-V is off by a mean of 10 kJ/mol (3.1%), and passes the marks that were set beforehand.", "check_of_the_search": "Of 139 random reactions that were searched again, with 2.5 times the effort and other random starts, 0 of 263 species and 2 of 32 saddles came out over 4 kJ/mol lower. The largest fall in a barrier was 41 kJ/mol (13%). The reaction enthalpies moved by a mean of 0.1 kJ/mol (0.04%). That leaves out 1 whose repeat hadn't ended.", "doubts": ["TeMe has a degenerate ground state, whose spin–orbit lowering (about 22 kJ/mol to first order) is treated only roughly, and may be missed in part or wholly. Every method shares that error."], "products_less_reactants": {"enthalpy_at_298_K_kJ_per_mol": {"ωB97M-V": 188.1, "PBE0-D3(BJ)": 185.7, "r²SCAN-D4": 173.0, "ωB97M(2)": 199.7, "CCSD(T)": 194.8}, "agreement": "The 5 values agree on its sign. They span 27 kJ/mol, or 14% of ωB97M-V's.", "its_parts_kJ_per_mol": {"ωB97M-V electronic energy": 226.4, "spin–orbit shift": -23.2, "PBE0-D3(BJ) zero-point energy": -18.1, "heating to 298 K": 3.0}, "PBE0-D3(BJ)_entropy_at_298_K_J_per_mol_K": 158, "ωB97M-V_Gibbs_energy_at_1_bar_kJ_per_mol": {"298 K": 141, "500 K": 108, "700 K": 76}, "D3(BJ)_dispersion's_part_of_PBE0's_value_kJ_per_mol": 9.5}, "the_broken_bond_in_PBE0-D3(BJ)": {"ligand": "NHMe", "distances_Å": {"Te–N": 2.012}, "bond_order": 0.93, "relaxed_force_constant_N_per_m": 253, "ligand's_intrinsic_charge_e": -0.28, "ligand's_Bader_charge_e": -0.43, "electronic_energy_to_part_the_unrelaxed_fragments_kJ_per_mol": 228, "their_relaxation_afterwards_kJ_per_mol": {"the rest": 0, "the ligand": -4}}, "ceilings_on_the_rate": {"method": "A rough ceiling, as no path was searched: the equilibrium constant, times the rate at which the two products would rejoin if every collision of hard spheres 5 Å across did so, and at most kT/h. A barrier to rejoining, a change of spin or the need to line up makes the real rate lower, perhaps by powers of ten. It's the forward rate alone, in the high-pressure limit, so a small molecule at a reactor's pressure can be far slower, and a surface far faster. The rates aren't checked against measurements, and an error of 10 kJ/mol changes one 8-fold at 300 °C. The methods share their entropies, whose error can be tenfold too, and isn't in the spread.", "200 °C": {"log10_of_the_rate_per_s": {"ωB97M-V": -2.6, "PBE0-D3(BJ)": -2.3, "r²SCAN-D4": -0.9, "ωB97M(2)": -3.8, "CCSD(T)": -3.3}, "spread_across_methods_in_powers_of_ten": 2.9, "in_ωB97M-V": {"set_by": "the products' parting", "ΔH_kJ_per_mol": 187, "log10_of_the_prefactor_of_exp(−ΔH/RT)_per_s": 18.1}}, "300 °C": {"log10_of_the_rate_per_s": {"ωB97M-V": 1.0, "PBE0-D3(BJ)": 1.3, "r²SCAN-D4": 2.4, "ωB97M(2)": 0.0, "CCSD(T)": 0.4}, "spread_across_methods_in_powers_of_ten": 2.4, "in_ωB97M-V": {"set_by": "the products' parting", "ΔH_kJ_per_mol": 186, "log10_of_the_prefactor_of_exp(−ΔH/RT)_per_s": 18.0}}, "400 °C": {"log10_of_the_rate_per_s": {"ωB97M-V": 3.6, "PBE0-D3(BJ)": 3.7, "r²SCAN-D4": 4.7, "ωB97M(2)": 2.7, "CCSD(T)": 3.0}, "spread_across_methods_in_powers_of_ten": 2.1, "in_ωB97M-V": {"set_by": "the products' parting", "ΔH_kJ_per_mol": 186, "log10_of_the_prefactor_of_exp(−ΔH/RT)_per_s": 18.0}}}, "species": [{"species": "TeMe(NHMe)", "name": "methyl(methylamido)tellurium", "formula": "C2H7NTe", "spin": "singlet", "starts_relaxed": {"by the learned potential": 24, "by DFT, until clearly higher": 2}, "in_PBE0-D3(BJ)": {"bonds_to_the_centre": [{"ligand": "Me", "count": 1, "distances_Å": {"Te–C": 2.145}, "bond_order": 0.95, "relaxed_force_constant_N_per_m": 209, "ligand's_intrinsic_charge_e": -0.17}, {"ligand": "NHMe", "count": 1, "distances_Å": {"Te–N": 2.012}, "bond_order": 0.93, "relaxed_force_constant_N_per_m": 253, "ligand's_intrinsic_charge_e": -0.28}], "angles_degrees": {"C–Te–N": [100]}, "centre's_charge_e": {"intrinsic": 0.45, "Bader": 0.67}, "dipole_moment_D": 1.83, "highest_filled_level_eV": -5.86, "orbital_gap_eV": 5.18, "zero_point_energy_kJ_per_mol": 237.7, "entropy_at_298_K_J_per_mol_K": 350, "strongest_harmonic_infrared_bands_[cm⁻¹,km/mol]": [[507, 74], [710, 29], [1115, 28], [2995, 66], [3067, 45]], "atoms_Å": "Te 0.000 0.000 0.000; C 0.199 2.126 -0.195; H 1.249 2.399 -0.267; H -0.277 2.631 0.643; H -0.311 2.403 -1.117; C 0.496 0.378 2.912; N 0.993 -0.291 1.725; H 0.551 1.474 2.876; H -0.547 0.101 3.069; H 1.067 0.041 3.782; H 1.981 -0.132 1.590"}}, {"species": "TeMe", "name": "methyltellurium", "formula": "CH3Te", "spin": "doublet", "⟨S²⟩_in_ωB97M-V": 0.753, "starts_relaxed": {"by the learned potential": 16, "by DFT, until clearly higher": 3}, "in_PBE0-D3(BJ)": {"bonds_to_the_centre": [{"ligand": "Me", "count": 1, "distances_Å": {"Te–C": 2.135}, "bond_order": 1.03, "relaxed_force_constant_N_per_m": 219, "ligand's_intrinsic_charge_e": -0.12}], "centre's_charge_e": {"intrinsic": 0.12, "Bader": 0.19}, "centre's_intrinsic_spin_population": 1.0, "dipole_moment_D": 1.29, "highest_filled_level_eV": -5.91, "orbital_gap_eV": 2.19, "zero_point_energy_kJ_per_mol": 91.1, "entropy_at_298_K_J_per_mol_K": 263, "strongest_harmonic_infrared_bands_[cm⁻¹,km/mol]": [[441, 16], [544, 4], [1250, 7], [1456, 10], [3070, 5]], "atoms_Å": "Te 0.000 0.000 0.000; C -0.967 1.304 1.387; H -1.546 2.053 0.854; H -0.231 1.764 2.041; H -1.639 0.683 1.980"}}, {"species": "NHMe", "name": "methylaminyl radical", "formula": "CH4N", "smiles": "C[NH]", "spin": "doublet", "⟨S²⟩_in_ωB97M-V": 0.754}], "run_times": ["search over shapes, conformers and spins, with the learned potential OrbMol-v2, 3 runs (5 to 11 atoms): 15 to 49 s each on 4 vCPUs (AMD EPYC).", "PBE0-D3(BJ) relaxations and vibrations, in the DFT code, 3 runs (5 to 11 atoms): 23 to 157 s each on 4 vCPUs (AMD EPYC).", "single points in four functionals, with PBE0's charges and bond orders, in the DFT code, 3 runs (5 to 11 atoms): 20 to 104 s each on 4 vCPUs (AMD EPYC).", "PBE0 single points without and with spin–orbit coupling, in the DFT code, 3 runs (5 to 11 atoms): 8 to 15 s each on 4 vCPUs (AMD EPYC).", "CCSD(T) in a triple-zeta basis, and MP2 in a quadruple-zeta one, in the DFT code (11 atoms): 30 s on 16 vCPUs (AMD EPYC).", "CCSD(T) in a triple-zeta basis, and MP2 in a quadruple-zeta one, in the DFT code (5 atoms): 40 s on 8 vCPUs (AMD EPYC).", "CCSD(T) in a triple-zeta basis, and MP2 in a quadruple-zeta one, in the DFT code (6 atoms): 11 s on 4 vCPUs (AMD EPYC).", "PBE0-D3(BJ) single points of the two unrelaxed fragments, in the DFT code (5 atoms): 13 s on 4 vCPUs (AMD EPYC)."]}